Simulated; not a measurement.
{"formula": "Cs2TaBr2Cl4", "space_group": "I4/mmm", "property": "band gap", "method": {"name": "HSE06, without phonons or spin–orbit coupling", "program": "dft", "known_error": "In our one test on a magnet of a 4d or 5d metal HSE06's gap was about 2 eV wider than the measured one, and in 44 magnetic insulators of 3d metals it missed by 0.7 eV on average."}, "notes": ["The least direct gap is taken within one spin.", "Spin–orbit coupling, which is left out, may change this gap.", "An atomic sphere holds only a third to three quarters of a 4d or 5d ion's spin.", "Coordinates of k are in the reciprocal axes of the conventional cell.", "The remaining notes are on the crystal's structure and ground state.", "The magnetic orders were compared without spin–orbit coupling, which is strong on Ta, and can change which is lowest.", "r²SCAN+rVV10 can choose the wrong magnetic order, or give one to a crystal that really has none."], "caution": "The crystal's structure or ground state is in some doubt; see the notes after the results.", "values": {"band_gap_eV": 1.12, "gap_type": "indirect", "valence_top_at": "zone-boundary point k = (0, 0, 1)", "conduction_bottom_at": "Γ", "least_direct_gap_eV": 1.19, "least_direct_gap_at": "zone-boundary point k = (0, 0, 1)", "band_gap_with_spin_orbit_eV": null, "sizes_of_the_largest_moments_within_atomic_spheres_μB": {"Ta": 0.56}}, "structure": {"cell": {"a": 7.367, "c": 10.36}, "sites": [["Cs", "4d", 0, 0.5, 0.25], ["Ta", "2a", 0, 0, 0], ["Br", "4e", 0, 0, 0.2501], ["Cl", "8h", 0.2311, 0.2311, 0]], "relaxed_in": "r²SCAN+rVV10", "starting_structure": "a calculated one, made by putting other elements into a structure from the Materials Project or the Crystallography Open Database and relaxing it with the learned potential PET-OMat"}, "ground_state": {"method": "r²SCAN+rVV10", "program": "dft", "energy_above_hull_meV_per_atom": 0, "band_gap_eV": 0.2, "band_gap_with_spin_orbit_eV": 0.19, "magnetic_order": "ferromagnetic", "kind_of_order_is_decided_in_this_method": false}, "notes_on_the_results": {"notes": ["Both edges belong to the majority spin.", "HSE06 with spin–orbit coupling isn't set up here for magnets. The change that the coupling makes in r²SCAN+rVV10 would leave a gap of 1.12 eV, but what it does to this partly filled shell there needn't hold in HSE06.", "The remaining notes are on the crystal's structure and ground state.", "The crystal's relaxation began in space group Fmmm with 9 atoms in the primitive cell, and ended within 0.03 Å of the higher symmetry of space group I4/mmm.", "The magnetic order is undecided, since the lowest states are too close to rank with confidence.", "The gap depends on the order: in r²SCAN+rVV10 and on the same k-points, another state, with opposed spins and no net moment, has a gap that is 0.20 eV wider.", "A distortion to a lower symmetry strains the crystal by up to 0.3% and shifts atoms by up to 0.02 Å, which is averaged out in the structure that is given."]}, "run_times": {"this_property": ["HSE06 single point with band energies, 2 runs (9 atoms, 3×3×3 k-mesh, bands at 7 k-points, spin-polarised): 38 to 43 s each on 16 vCPUs (Intel Xeon)."]}}